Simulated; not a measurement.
{"formula": "Mg3NiIn3Ge2", "space_group": "P-62m", "property": "optical response and colour of a metal", "method": {"name": "r²SCAN", "program": "dft", "known_error": "In our tests on 21 metals, its reflectance near 633 nm missed the measured one by 4 percentage points in the median, but by 19 to 28 in copper, TiN and AuAl₂, and in an earlier test by 38 in VN."}, "notes": ["The spectrum is that of independent particles, without local fields or spin–orbit coupling. The free electrons' damping isn't calculated, but taken as 0.1 eV. The transitions between bands are smeared by 0.1 eV, and their lifetimes, which would smooth peaks and dips, are left out.", "A reflectance is a flat surface's at normal incidence, and the colour is that of its mirror reflection in daylight. They and ε are means over polarisations. The film is free-standing and has that mean ε, and the sunlight is AM1.5G. The sphere is far smaller than the wavelength, and a value for a range is a mean over photon energy. The dip is the lowest clear local minimum from 390 to 750 nm, and its place is only rough.", "The lowest plasmon is taken as the first energy at which ε₁ rises through zero with an ε₂ under 2, or under 5 if that zero is sharp. The strongest peak of energy loss can lie far higher. Over 8 eV ε₁ often grazes zero, so the plasmon can be many eV wide, and another zero could have counted. Its energy hasn't been tested against measurement."], "structure": {"cell": {"a": 7.176, "c": 3.985}, "sites": [["Mg", "3f", 0.3878, 0, 0], ["Ni", "1a", 0, 0, 0], ["In", "3g", 0.7518, 0, 0.5], ["Ge", "2d", "1/3", "2/3", 0.5]], "relaxed_in": "r²SCAN", "starting_structure": "a guess, made by putting other elements into a known structure and scaling its cell"}, "values": {"unscreened_plasma_energy_of_free_electrons_eV": 4.19, "least_unscreened_plasma_energy_over_polarisations_eV": 3.19, "polarisation_of_plasmon_and_onset": "along c", "lowest_plasmon_eV": 13.37, "interband_onset_eV": null, "reflectance_percent": {"450 nm": 59, "550 nm": 65, "633 nm": 66, "650 nm": 67}, "permittivity_at_633_nm": {"ε1": -0.95, "ε2": 36}, "dip_in_reflectance": {"wavelength_nm": 460, "reflectance_percent": 59}, "interband_ε2": {"0.5 eV": 11, "0.75 eV": 20, "1 eV": 41, "1.25 eV": 30, "1.5 eV": 49, "2 eV": 36, "3 eV": 24, "5 eV": 5.9}, "plasmonic_quality_−ε1/ε2_at_633_nm": 0.03, "colour_CIELAB": {"L*": 84, "a*": -1, "b*": 4, "C*": 4}, "sunlight_absorbed_by_an_opaque_piece_percent": 36, "daylight_through_a_10_nm_film_percent": 11, "width_of_hyperbolic_range_eV": 0.1, "absorption_of_a_small_sphere_in_water_um2_per_um3": {"400 to 700 nm": 10, "700 to 1350 nm": 2.6}, "mean_interband_ε2_from_800_to_2500_nm": 31}, "ground_state": {"method": "r²SCAN", "program": "dft", "energy_above_hull_meV_per_atom": 107, "magnetic_order": "none"}, "notes_on_the_results": {"notes": ["The free electrons' plasma energy is 4.19 eV (3.2 across c and 5.7 along c). The plasmon is given for light polarised along c, where the crystal conducts best. That polarisation's ε₁ first rises through zero at 0.79 eV, but with an ε₂ of 31 that is too damped to count as a plasmon. The lowest zero that is sharp, or has little loss, is the plasmon at 13.37 eV.", "Up to 8 eV, the mean ε₂ of the transitions between bands has a local peak of 49 at 1.6 eV. For light polarised along c, the ε₂ of the transitions between bands is already over 1 at 0.3 eV, the lowest energy that is looked at, so no onset is given. A clear window, in which it stays under 1 just above the plasmon, is looked for only where the plasmon lies under 5 eV.", "At 633 nm, by axis, ε is 3.8 + 47i across c and −10 + 15i along c.", "Between 0.5 and 5 eV, a small sphere of it in water absorbs with its most prominent peak at 2.54 eV, where its cross-section for each volume is 13 μm² per μm³ and ε is −0.43 + 9.8i for the polarisation that absorbs most. By 5 eV that cross-section has risen further, to 60. The sphere's plasmon needs ε₁ near −3.5 and a small ε₂.", "From 0.57 eV to 0.67 eV the crystal is hyperbolic: ε₁ is negative for one polarisation and positive for another, and in both larger in size than ε₂. The loss matters least at 0.65 eV, where ε is 29 + 21i across c and −30 + 21i along c. Its lower end is set by the positive ε₁, and just beyond it ε is 21 + 21i across c. Its upper end is set by the negative ε₁, and just beyond it ε is −22 + 22i along c."]}, "run_times": {"this_property": ["r²SCAN single point with independent-particle optics (9 atoms, 396 k-points, 115 bands, k·p interpolation between the k-points): 95 s on 4 vCPUs (AMD EPYC)."]}}